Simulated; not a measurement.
{"fragment": "CH3C(O)CHCCH2", "formula": "C5H6O", "face": "PtSi(011)", "about": "Part of a network of reactions for the thermal atomic layer deposition of PtSi on itself. The slab was cut from the crystal at rev-vdW-DF2's lattice (a = 5.657, b = 3.626, c = 5.967 Å), and is 8.2 Å thick, with its lowest 50% of atoms held and Si outermost. In rev-vdW-DF2 it had the lowest surface energy of 37 endings of 9 low-index faces that aren't polar, each in its smallest cell, at chemical potentials midway between those of the film's equilibria with its two neighbouring solids. In rev-vdW-DF2's tests of this slab with Cl, CO and an adatom, a finer k-mesh than the energies' moved an energy of adsorption by up to 0.02 eV (1.4%), and more held layers by 0.11 eV (9.7%), where the percentages are of those energies' mean size.", "method": "Plane-wave PAW DFT. rev-vdW-DF2 made the structures and vibrations, from starts that learned potentials proposed, and r²SCAN+rVV10, optB88-vdW and RPBE are single points on those structures. optB88-vdW is close kin to rev-vdW-DF2, so their agreement shows little, and RPBE has no dispersion, so it binds large fragments too weakly. A star marks what is adsorbed. Each fragment is alone in its cell on a clean face, where a film that grows is crowded and rough. Energies are electronic, with no zero-point energy unless they say so. The slab is Pt48Si48, with its lowest 48 atoms held, in a cell of 1.58 nm² by 25 Å, with a dipole correction. Its k-mesh is 2×2 shifted for structures and 2×2 shifted for energies, which are extrapolated from a Gaussian smearing of 0.2 eV. Each energy had a search for lower electronic states. rev-vdW-DF2's also tested for a magnet, and the other methods have spin only where it found one. Free molecules and solids were relaxed in rev-vdW-DF2 too, in cells and meshes of their own, and each method has one cutoff for them and the slab. Atoms count as bonded within 1.22 times the sum of their covalent radii plus 0.1 Å, and hollows of different stacking aren't told apart. Wavenumbers are with the slab held still, so by the reduced mass the stretch of a bond to one of its atoms is too low, by up to about half where that atom is much the lighter.", "search": "The learned potential PET-MAD relaxed 112 starts, which were made by docking it at random sites. It then tried 96 changes to the lowest. Another learned potential relaxed 144 more starts. DFT relaxed 5 of the proposed structures.", "known_errors": ["Against 9 binding energies of H, O and small molecules on Ru, Rh and Ir, derived from measurements, the mean absolute error was 0.33 eV (29% of the mean size) in rev-vdW-DF2, 0.49 (43%) in r²SCAN+rVV10, 0.33 (29%) in optB88-vdW and 0.29 (25%) in RPBE. In rev-vdW-DF2, all of them were too strong. RPBE's error is mostly that of NH₃ and two alkanes, which it binds too weakly or not at all. In rev-vdW-DF2, 7 differences between them of over 0.2 eV (0.61 on average) were 25% off, and 100% had the right sign. So rev-vdW-DF2 missed our pass mark (0.2 eV and 25%, with differences under 50% off and 85% right in sign). Trends between faces are barely tested. No measured case had a halogen, a precursor or a large ligand, or was on Mo or a compound.", "A random 75 early fragments were searched again, about three times as hard and from another seed. In rev-vdW-DF2 that found a state over 0.1 eV lower (3% of a mean formation energy) in 6 of them, by at most 0.8 eV. The larger ones among them had had about 50 to 65 starts on PET-MAD, where later ones have 112."], "adsorption_energy_eV": {"reaction": "CH3C(O)CHCCH2(g) → CH3C(O)CHCCH2*", "rev-vdW-DF2": -3.31, "r²SCAN+rVV10": -3.77, "optB88-vdW": -3.33, "RPBE": -2.27, "range": "1.50 eV, 47% of their mean size (0.46 eV without RPBE)", "signs": "agree"}, "formation_energy_eV": {"reaction": "5 CH4(g) + H2O(g) → CH3C(O)CHCCH2* + 8 H2(g)", "rev-vdW-DF2": 3.97, "r²SCAN+rVV10": 4.34, "optB88-vdW": 3.81, "RPBE": 5.49, "range": "1.68 eV, 38% of their mean size (0.53 eV without RPBE)", "signs": "agree"}, "desorption": {"about": "Whole, by detailed balance with an ideal gas, assuming that every collision sticks with no barrier, on 15 sites a nm². It may react sooner. The adsorbate's atoms vibrate harmonically on a rigid slab, with imaginary modes and those under 50 cm⁻¹ raised to that, which understates the entropy of what is loosely bound.", "°C": [200, 300, 400], "rev-vdW-DF2_zero_point_change_on_adsorbing_eV": 0.1, "free_energy_of_adsorption_at_10_Pa_eV": {"rev-vdW-DF2": [-1.71, -1.39, -1.07], "r²SCAN+rVV10": [-2.18, -1.86, -1.54], "optB88-vdW": [-1.74, -1.42, -1.1], "RPBE": [-0.67, -0.35, -0.03]}, "log10_rate_constant_per_s": {"rev-vdW-DF2": [-14.2, -8.3, -4.1], "r²SCAN+rVV10": [-19.2, -12.4, -7.6], "optB88-vdW": [-14.5, -8.5, -4.3], "RPBE": [-3.2, 0.8, 3.6], "range": [16.0, 13.2, 11.2], "range_without_RPBE": [5.0, 4.1, 3.5]}}, "in_rev-vdW-DF2": {"bonded": "C to 1 Si (×2); O to 1 Si", "bonds_to_the_slab_Å": {"C1–Si(s)": [1.93], "C4–Si(s)": [1.89], "O12–Si(s)": [1.78]}, "own_bonds_Å": {"C1–C4": 1.48, "C4–C5": 1.39, "C5–C7": 1.41, "C7–C8": 1.48, "C7–O12": 1.32}, "bader_charge_e": -1.69, "bader_charges_e": {"C1": -0.6, "C4": -0.65, "C5": -0.02, "C7": 0.62, "C8": 0.03, "O12": -1.3}, "work_function_eV": {"clean": 5.07, "with_it": 4.36}, "largest_move_of_a_slab_atom_Å": 0.69, "wavenumbers_cm-1": "41 81 118 156 185 216 264 327 415 487 535 588 599 655 721 814 936 982 1001 1013 1054 1096 1194 1281 1350 1362 1389 1411 1448 1470 2929 2933 2984 2991 3052 3079", "poses_and_their_eV_above_it_on_the_structures_mesh": [["C to 1 Si (×2); O to 1 Si", 0.0], ["C to 1 Si; O to 1 Si", 0.02], ["C to 1 Si; O to 1 Si", 0.11]], "structure_Å": "C1 0.00 0.00 1.73; H2 1.00 -0.47 1.81; H3 -0.68 -0.46 2.46; C4 0.05 1.48 1.80; C5 -0.54 2.28 2.78; H6 -1.04 1.90 3.68; C7 -0.44 3.65 2.52; C8 -0.98 4.76 3.35; H9 -1.39 4.39 4.30; H10 -1.77 5.28 2.79; H11 -0.19 5.50 3.55; O12 0.14 4.00 1.39; Si(s) -0.59 -0.25 -0.09; Si(s) 0.65 2.61 0.40"}, "run_times": ["a search for a fragment's poses with the learned potential PET-MAD (108 atoms): 1,427 s on 16 vCPUs (Intel Xeon).", "relaxations with a learned potential, and not DFT (108 atoms): 19 s on one shared H100.", "rev-vdW-DF2 relaxation of a slab, 6 runs (96 to 108 atoms): 43 to 638 s each on 16 vCPUs (AMD EPYC, Intel Xeon).", "rev-vdW-DF2 single point on a slab, with a search for lower electronic states, 4 runs (96 to 108 atoms): 25 to 739 s each on 16 vCPUs (AMD EPYC, Intel Xeon).", "r²SCAN+rVV10 single point on a slab, with a search for lower electronic states, 2 runs (96 to 108 atoms): 137 to 171 s each on 16 vCPUs (AMD EPYC).", "optB88-vdW single point on a slab, with a search for lower electronic states, 2 runs (96 to 108 atoms): 42 to 49 s each on 16 vCPUs (AMD EPYC).", "RPBE single point on a slab, with a search for lower electronic states, 2 runs (96 to 108 atoms): 25 to 28 s each on 16 vCPUs (AMD EPYC).", "rev-vdW-DF2 force constants of an adsorbate by finite differences in the DFT code, 2 runs (108 atoms): 895 to 1,146 s each on 16 vCPUs (AMD EPYC, Intel Xeon)."]}